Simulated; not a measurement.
{"material": "amorphous Ge₄₁Se₅₉", "nominal_atomic_percent": {"Ge": 41.0, "Se": 59.0}, "how_its_cells_were_made": "A learned potential (a NEP) cooled 6 melts of about 100 atoms (starting temperature 1200 K) at 0.7 K/ps, under 0.3 GPa, and another, PET-MAD, annealed them. VASP, in r²SCAN+rVV10 without spin, then relaxed each glass's atoms and volume at 0 K. The melts were cooled under a load, which was chosen to bring six trial glasses near their measured densities. So fast a quench leaves more disorder than a real glass has, and the composition may really crystallise or unmix.", "cell": "Number 2 of 6. One cell's values scatter about the glass's.", "atoms_in_the_cell": {"Ge": 41, "Se": 59}, "structure": {"method": "A learned potential's quench, last relaxed in r²SCAN+rVV10 by our DFT code.", "cubic_cell_side_angstrom": 14.091, "positions_angstrom": {"Ge": [[3.99, 5.09, 4.06], [4.26, 13.45, 2.24], [12.93, 3.25, 13.08], [5.85, 7.92, 5.17], [2.21, 4.52, 8.67], [2.36, 6.31, 5.54], [10.62, 8.72, 11.65], [2.77, 12.7, 4.6], [13.02, 11.14, 12.3], [11.46, 3.89, 9.77], [12.97, 7.69, 4.59], [6.89, 12.6, 7.71], [13.68, 9.08, 13.52], [9.9, 11.97, 4.67], [12.74, 13.22, 2.68], [10.28, 0.79, 0.61], [7.6, 8.54, 13.76], [8.53, 3.09, 8.17], [13.98, 11.41, 10.03], [3.5, 0.53, 12.79], [13.59, 9.24, 1.93], [9.03, 2.7, 1.58], [10.28, 10.84, 8.76], [2.77, 12.49, 7.94], [2.83, 9.48, 11.52], [7.42, 10.37, 6.52], [13.74, 13.52, 6.3], [5.32, 2.8, 9.7], [1.74, 3.77, 12.27], [4.0, 8.68, 8.05], [1.59, 11.84, 0.22], [13.11, 6.17, 7.42], [5.28, 11.54, 13.9], [8.18, 4.45, 11.9], [2.15, 3.3, 1.88], [9.52, 1.54, 5.0], [12.38, 3.09, 2.77], [8.3, 1.93, 11.36], [2.33, 2.02, 5.75], [4.22, 6.11, 12.13], [6.69, 5.96, 1.54]], "Se": [[6.55, 8.25, 7.52], [9.44, 1.26, 9.33], [3.44, 5.47, 1.78], [3.86, 11.61, 11.95], [9.49, 0.17, 12.57], [6.37, 5.72, 4.51], [11.18, 8.71, 9.35], [1.07, 0.4, 4.26], [5.46, 7.63, 14.06], [1.9, 8.34, 13.41], [0.19, 2.18, 11.45], [5.94, 4.96, 10.59], [1.29, 9.43, 9.66], [4.67, 11.21, 8.52], [1.88, 5.64, 10.75], [3.57, 8.45, 5.03], [9.42, 13.74, 6.4], [3.95, 2.64, 3.91], [9.19, 5.03, 9.35], [7.24, 3.4, 0.25], [0.55, 11.3, 2.5], [9.64, 3.58, 6.18], [11.54, 8.98, 3.16], [3.01, 2.35, 9.31], [6.27, 2.9, 7.53], [0.41, 4.8, 14.0], [7.56, 10.93, 13.81], [4.66, 8.19, 10.67], [4.14, 10.98, 1.77], [0.36, 4.15, 7.24], [12.13, 7.38, 12.94], [6.07, 0.93, 10.93], [3.87, 0.01, 6.52], [1.28, 11.46, 6.39], [11.81, 1.37, 4.33], [10.53, 4.47, 2.22], [0.24, 4.0, 3.59], [7.07, 9.69, 4.21], [10.38, 12.82, 1.74], [11.67, 5.93, 5.5], [1.46, 13.26, 9.8], [10.96, 4.18, 12.28], [7.81, 1.71, 3.37], [10.67, 10.97, 12.36], [12.4, 11.94, 4.85], [8.39, 7.96, 11.57], [8.27, 11.74, 9.62], [13.64, 13.11, 13.3], [3.83, 5.76, 7.52], [9.87, 10.07, 6.49], [3.76, 3.05, 13.21], [12.61, 6.16, 9.7], [12.21, 12.34, 8.66], [0.6, 7.39, 2.97], [5.65, 13.92, 0.03], [13.92, 8.32, 6.74], [12.7, 1.62, 0.78], [8.76, 7.45, 1.37], [2.21, 0.06, 0.93]]}}, "density": {"method": "The volume that VASP's r²SCAN+rVV10 gave after the learned potential's quench.", "known_error": "It was about 4% under the measured density in 32 chalcogenide glasses and films.", "g_per_cm3": 4.53}, "thermal_conductivity": {"method": "Calculated by the harmonic theory of Allen and Feldman, in r²SCAN+rVV10 without spin, by our plane-wave PAW DFT code. That relaxed the cell's atoms again at its volume, to 0.003 eV/Å, and found its force constants by perturbation theory, at 300 eV and Γ. They were interpolated to 4×4×4 wavevectors, with the long-ranged forces of the Born charges. A mode's diffusivity sums its couplings to the others by the heat flux, and we gave that sum's delta function a Gaussian's standard deviation of 0.42 meV, which is four spacings of the lower half of the modes. The modes have Bose–Einstein statistics, and the structure is frozen at every temperature. Anharmonicity, the long free paths of sound waves, any electrons' heat and a film's interfaces are left out.", "known_error": "It usually reads low, and it failed its check on changes. For about 35 chalcogenide glasses and films at room temperature, it gave a median of about 0.75 of the measured value, and 0.6 to 1.15 for eight in ten. Most bulk selenides read about 0.7, as did Ge₂Sb₂Te₅, the best-measured film, while one laboratory's films and two Te-rich glasses mostly read high. It followed the changes among bulk Ge–Ga–Se glasses, but among like tellurides it did worse than assuming none. Other temperatures are unchecked, and many such glasses soften or crystallise below 600 K.", "at_300_k_w_per_m_k": 0.189, "along_x_y_and_z_at_300_k_w_per_m_k": [0.193, 0.161, 0.214], "by_temperature_w_per_m_k": {"100 K": 0.165, "150 K": 0.178, "200 K": 0.184, "250 K": 0.187, "300 K": 0.189, "400 K": 0.191, "500 K": 0.192, "600 K": 0.192}}, "dielectric_response": {"method": "Perturbation theory in r²SCAN+rVV10 by our DFT code, on one shifted k-point, with the ions' part from the harmonic modes at Γ. One soft mode can dominate that part in a cell.", "known_error": "These weren't checked against measurements, and defect levels in a quenched cell's gap can inflate them. In 99 chalcogenide cells the electronic constant was a median 6% above that of a method in VASP, and the static one 9%. In this cell, the program warned that the k-points may be too few for this response.", "electronic_dielectric_constant": 8.71, "static_dielectric_constant": 15.2, "mean_born_charges_e": {"Ge": 2.37, "Se": -1.65}}, "run_times": ["r²SCAN+rVV10 relaxation, perturbation theory with a field and Allen–Feldman sums in our DFT code (100 atoms): 1,239 s on 16 vCPUs (AMD EPYC)."]}